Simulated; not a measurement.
{"formula": "Bi4SnTe7", "space_group": "P-3m1", "property": "lattice thermal conductivity", "of": {"temperature_K": 300}, "method": {"name": "the phonons' Boltzmann equation with three-phonon, four-phonon and isotope scattering, and wave-like tunnelling between branches, on forces from r²SCAN+rVV10", "program": "The DFT code, phono3py 4.13 and FourPhonon 1.3, with our own scripts for the force constants", "known_error": "In our test of r²SCAN+rVV10 near 300 K on 14 crystals of layers or chains, and none of molecules, it was typically a factor of 1.4 from the measured value, and mostly too high."}, "notes": ["The crystal is taken as perfectly ordered, and any mixing of its elements on one kind of site, as in a solid solution, would usually lower the conductivity, and greatly if their masses differ widely.", "The conductivity is a mean over directions, for the perfect lattice as it is at 0 K, whether or not that survives to this temperature.", "The force constants were fitted to the forces in 90 randomly displaced supercells, with Born charges found by perturbation theory with r²SCAN.", "Across weak bonds the value is the least sure: in three layered crystals, other random supercells moved it by 11 to 24%, and the ratio of the best direction to the worst by up to 37%.", "The strongest bonds set the cubic forces' share, which says little of a loosely held atom.", "The carriers' medians are weighted by the heat that each mode carries, and that of the free path needn't be the product of the other two. These medians follow whichever modes still carry the heat, so more scattering can raise them.", "The carriers' speed along a direction is only its part that way, and the figures that name no direction are of the mean.", "Branches are counted from the lowest at each wavevector.", "The phonons' mesh has 675 wavevectors, and a listed mode's share of the heat is that of all its equivalent wavevectors together. The modes nearest Γ also stand for the longer waves that the mesh misses, so their shares, and those of the lowest frequencies, depend on the mesh.", "Tunnelling between branches is in the conductivity, and is left out of the shares of the heat and of the medians.", "The grains' walls are taken to scatter every phonon. The values by axis within one grain have the bulk crystal's tunnelling.", "An element's sites are numbered in the order in which the structure lists them.", "Wavevectors q are in the reciprocal axes of the conventional cell.", "The vibrations are calculated without spin–orbit coupling, which can shift them with such heavy atoms.", "The remaining notes are on the crystal's structure and ground state.", "Without spin–orbit coupling, the gap in r²SCAN+rVV10 of a compound of Pb, Bi or Po can be far wider than the real one, as it is in PbTe and Bi₂Te₃.", "With spin–orbit coupling a gap in r²SCAN+rVV10 is usually too narrow, so it needn't be nearer the real one than the gap without."], "values": {"conductivity_W_per_m_K": 1.3, "conductivity_by_axis_W_per_m_K": {"a": 1.6, "b": 1.6, "c": 0.57}, "isotopically_pure_conductivity_W_per_m_K": 1.3, "conductivity_in_100_nm_grains_W_per_m_K": 0.99, "conductivity_by_axis_within_one_100_nm_grain_W_per_m_K": {"a": 1.3, "b": 1.3, "c": 0.37}, "frequency_below_which_heat_is_carried_in_100_nm_grains_cm-1": {"50%": 31, "90%": 96}, "percent_of_heat_by_the_lowest_three_branches_in_100_nm_grains": 40, "lattice_thermal_diffusivity_mm2_per_s": 1.1, "isochoric_heat_capacity_MJ_per_m3_K": 1.19, "heat_carriers": {"median_free_path_nm": 22, "median_speed_km_per_s": 1.2, "median_lifetime_ps": 17, "percent_of_heat_capacity_that_carries_half_the_heat": 1.7}, "heat_carriers_along_the_best_direction": {"median_speed_km_per_s": 0.96, "median_lifetime_ps": 15, "percent_of_heat_capacity_that_carries_half_the_heat": 1.3}, "heat_carriers_along_the_worst_direction": {"median_speed_km_per_s": 0.81, "median_lifetime_ps": 43, "percent_of_heat_capacity_that_carries_half_the_heat": 0.2}, "frequency_below_which_heat_is_carried_cm-1": {"50%": 25, "90%": 85}, "percent_of_heat_by_frequency_cm-1": {"0 to 20": 40, "20 to 40": 32, "40 to 60": 13, "60 to 80": 3, "80 to 100": 5, "100 to 120": 4, "over 120": 3}, "percent_of_heat_by_branch": {"1": 22, "2": 15, "3": 10, "4": 8, "5": 13, "6": 5, "7 to 36": 27}, "modes_that_carry_the_most_heat": [{"branch": 5, "at": "q = (1/15, 0, 0)", "equivalent_wavevectors": 6, "frequency_cm-1": 18, "speed_km_per_s": 3.0, "lifetime_ps": 33, "percent_of_heat": 4.6}, {"branch": 5, "at": "q = (0, 1/15, 1/3)", "equivalent_wavevectors": 6, "frequency_cm-1": 18, "speed_km_per_s": 2.2, "lifetime_ps": 51, "percent_of_heat": 3.4}, {"branch": 1, "at": "q = (1/15, 0, 0)", "equivalent_wavevectors": 6, "frequency_cm-1": 10, "speed_km_per_s": 1.9, "lifetime_ps": 60, "percent_of_heat": 3.3}, {"branch": 2, "at": "q = (1/15, 0, 1/3)", "equivalent_wavevectors": 6, "frequency_cm-1": 9, "speed_km_per_s": 1.2, "lifetime_ps": 160, "percent_of_heat": 3.0}, {"branch": 1, "at": "q = (1/15, 0, 1/3)", "equivalent_wavevectors": 6, "frequency_cm-1": 9, "speed_km_per_s": 1.1, "lifetime_ps": 170, "percent_of_heat": 2.8}, {"branch": 3, "at": "q = (0, 0, 1/3)", "equivalent_wavevectors": 2, "frequency_cm-1": 10, "speed_km_per_s": 2.0, "lifetime_ps": 130, "percent_of_heat": 2.5}, {"branch": 2, "at": "q = (1/15, 0, 0)", "equivalent_wavevectors": 6, "frequency_cm-1": 10, "speed_km_per_s": 1.8, "lifetime_ps": 47, "percent_of_heat": 2.4}, {"branch": 1, "at": "q = (0, 1/15, 1/3)", "equivalent_wavevectors": 6, "frequency_cm-1": 11, "speed_km_per_s": 1.9, "lifetime_ps": 47, "percent_of_heat": 2.2}], "heat_capacity_weighted_anharmonic_linewidth_percent_of_frequency": 2.5, "cubic_forces_at_classical_thermal_displacements_percent_of_harmonic": 22, "four_phonon_percent_of_heat_carrying_phonons_scattering": 8, "tunnelling_percent_of_conductivity": 14}, "structure": {"cell": {"a": 4.407, "c": 24.574}, "sites": [["Bi", "2d", "1/3", "2/3", 0.159], ["Bi", "2d", "1/3", "2/3", 0.4172], ["Sn", "1a", 0, 0, 0], ["Te", "1b", 0, 0, 0.5], ["Te", "2c", 0, 0, 0.2281], ["Te", "2d", "1/3", "2/3", 0.6523], ["Te", "2d", "1/3", "2/3", 0.9246]], "relaxed_in": "r²SCAN+rVV10", "starting_structure": "a calculated one from the Materials Project"}, "ground_state": {"method": "r²SCAN+rVV10", "program": "dft", "energy_above_hull_meV_per_atom": 1, "magnetic_order": "none"}, "notes_on_the_results": {"notes": ["The conductivity would be 9% higher without four-phonon scattering, and 2% lower in the relaxation-time approximation.", "Our own correction for the longest sound waves, which phono3py's mesh samples poorly, gives 9% of the conductivity.", "Tunnelling isn't calculated again for the mean values without four-phonon scattering, with one isotope of each element and in grains, but is held at 0.18 W/(m K).", "By the fitted force constants, the lowest optical mode at Γ is 15 cm⁻¹, moving the atoms mostly perpendicular to c, with 56% of its kinetic energy on Bi (35% on Bi2 and 21% on Bi1) and 38% on Te (15% on Te3); and the lowest mode of the waves that double the cell, at A, is 10 cm⁻¹, moving the atoms mostly perpendicular to c, with 44% of its kinetic energy on Bi (43% on Bi1), 44% on Te (22% on Te4 and 21% on Te2) and 13% on Sn. Under 40 cm⁻¹ the fit can be off by tens of cm⁻¹, and can hide a weak instability.", "A separate calculation of its harmonic spectrum, by frozen waves, found no imaginary mode at its own wavevectors."]}, "run_times": {"this_property": ["Drawing of randomly displaced supercells: 1 s on 4 vCPUs (AMD EPYC).", "r²SCAN+rVV10 single point, 94 runs: from 11 s (48 atoms, 4 k-points) to 2.0 min (60 atoms, 6 k-points) on 16 vCPUs (AMD EPYC), summing to 38 min.", "r²SCAN DFPT permittivity and Born charges with their ground state (12 atoms, 144 k-points, 288-point k-mesh for the density and further k-points of its own for the field's response): 96 s on 16 vCPUs (AMD EPYC).", "phono3py and FourPhonon, phonon Boltzmann transport with three-phonon scattering and randomly sampled four-phonon processes, after a fit of force constants to given forces (12 atoms, 675 three-phonon q-points): 5.0 min on 16 vCPUs (AMD EPYC).", "Together these used 12 vCPU-hours."]}}